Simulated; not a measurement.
{"formula": "Cu2ZrTe2Se", "space_group": "C2/m", "property": "relaxed structure and formation energy", "method": {"name": "r²SCAN", "program": "dft", "known_error": "On compounds other than oxides and halides in our tests, it missed measured formation enthalpies by 0.06 eV per atom and volumes by 1.6% on average. Its competing phases and elements may have used any of our builds. Put on one zero, their energies agreed within 0.13 meV per atom in nine of ten, but about one magnetic run in fifty ended in another state."}, "notes": ["A learned potential took the relaxation's first steps, and DFT finished it. No distortion of lower symmetry was looked for, except any that an order of spins or orbitals brings, so the crystal may be unstable against one.", "The values with spin–orbit coupling rest on a further run, with no atom moved. All the others leave it out.", "The hull is built from a list of measured and predicted phases of these elements, in the same method. Most of those were relaxed by a learned potential and then loosely by DFT, which in a few left the potential's cell as it was.", "In our tests the cohesive energies of 22 transition metals missed by 0.4 eV per atom on average, and a compound carries its elements' errors in proportion.", "A label such as Cu1 counts that element's sites, in the structure's order.", "Our list of phases has no other structure of this formula, so none was compared.", "r²SCAN puts Cu's and Ag's filled d levels too high, so such a compound's gap is typically 0.6 to 1.1 eV too narrow, and can close."], "caution": "Some of these results are doubtful; see the notes after them.", "values": {"formation_energy_eV_per_atom": -0.696, "energy_above_hull_meV_per_atom": 21, "cohesive_energy_eV_per_atom": 4.12, "band_gap_eV": 0.0, "states_at_fermi_level_per_eV_per_atom": 0.02, "unenhanced_sommerfeld_coefficient_mJ_per_K2_per_mol_of_atoms": 0.06, "density_g_per_cm3": 6.22, "volume_Å3_per_atom": 24.58, "magnetic_order": "none", "formation_energy_with_spin_orbit_eV_per_atom": -0.69, "band_gap_with_spin_orbit_eV": 0.0, "states_at_fermi_level_with_spin_orbit_per_eV_per_atom": 0.03, "dimensions_of_bonding": 3, "is_polar": false, "nearest_neighbours_Å": {"Cu–Se": 2.45, "Zr–Se": 2.54, "Cu–Te": 2.57}, "neighbours": {"Cu1": "2 Se at 2.47 Å, 2 Te at 2.62 and 2.66 Å, 1 Cu at 2.65 Å and 2 Zr at 2.98 Å [CuSe₂Te₂ tetrahedron, angles 99 to 120°]", "Cu2": "1 Se at 2.45 Å, 3 Te (1 at 2.57 and 2 at 2.68 Å), 2 Cu at 2.61 Å and 1 Zr at 2.86 Å [CuSeTe₃ tetrahedron, angles 97 to 120°]", "Zr": "1 Se at 2.54 Å, 3 Cu (1 at 2.86 and 2 at 2.98 Å) and 5 Te (2 at 2.86, 2 at 3.06 and 1 at 3.14 Å) [ZrSeTe₅ octahedron, angles 75 to 104°]", "Te1": "2 Cu at 2.62 and 2.66 Å and 2 Zr at 2.86 Å", "Te2": "3 Cu (1 at 2.57 and 2 at 2.68 Å) and 3 Zr (2 at 3.06 and 1 at 3.14 Å)", "Se": "3 Cu (1 at 2.45 and 2 at 2.47 Å) and 1 Zr at 2.54 Å"}, "lowest_mixture_of_other_formulas": [{"formula": "Cu2ZrTe3", "space_group": "C2/m", "share_of_atoms": 0.5, "formation_energy_eV_per_atom": -0.607, "structure_is_from": "the Materials Project"}, {"formula": "ZrSe2", "space_group": "P-3m1", "share_of_atoms": 0.25, "formation_energy_eV_per_atom": -1.577, "structure_is_from": "the Materials Project"}, {"formula": "Cu7Te4", "space_group": "P-3m1", "share_of_atoms": 0.229, "formation_energy_eV_per_atom": -0.081, "structure_is_from": "OQMD"}, {"formula": "Cu", "share_of_atoms": 0.021}], "energy_above_that_mixture_meV_per_atom": 21}, "structure": {"cell": {"a": 20.601, "b": 4.03, "c": 7.266, "beta": 102.05}, "sites": [["Cu", "4i", 0.0516, 0, 0.1434], ["Cu", "4i", 0.2853, 0, 0.5801], ["Zr", "4i", 0.3559, 0, 0.9633], ["Te", "4i", 0.0716, 0, 0.7989], ["Te", "4i", 0.2503, 0, 0.2186], ["Se", "4i", 0.4065, 0, 0.6735]], "relaxed_in": "r²SCAN", "before_relaxation": {"source": "a calculated one from the Open Quantum Materials Database", "space_group": "C2/m", "cell": {"a": 20.422, "b": 4.007, "c": 7.239, "beta": 99.62}, "sites": [["Cu", "4i", 0.05, 0, 0.1508], ["Cu", "4i", 0.2884, 0, 0.5741], ["Zr", "4i", 0.3559, 0, 0.9537], ["Te", "4i", 0.0762, 0, 0.804], ["Te", "4i", 0.2498, 0, 0.2163], ["Se", "4i", 0.411, 0, 0.6597]]}}, "notes_on_the_results": {"notes": ["The states at the Fermi level are averaged over about 0.1 eV. Its bands overlap so little that this average may be what gives it most of them, so they and the Sommerfeld coefficient are only rough.", "Through its 2 Te and 2 Se, Cu1 shares edges with 1 Cu and 2 Zr, and corners with 4 Cu (Cu–Se–Cu 109 to 112°) and 2 Zr. Through its 3 Te and 1 Se, Cu2 shares a face with 1 Zr, edges with 2 Cu, and corners with 4 Cu (Cu–Te/Se–Cu 97 to 112°) and 7 Zr. Through its 5 Te and 1 Se, Zr shares a face with 1 Cu, edges with 2 Cu and 4 Zr, and corners with 9 Cu.", "The formation energy is relative to fcc Cu, ω-Zr (lower in r²SCAN than its usual form), trigonal Te and trigonal Se.", "No lower state came from starting with parallel spins.", "It has no gap, as the valence and conduction bands overlap, by at least 0.05 eV.", "With spin–orbit coupling it has no gap, as the valence and conduction bands overlap by at least 0.10 eV. Without it there is none, as they overlap by at least 0.05 eV. The two overlaps come from different k-points, so a change in them needn't all be the coupling's."]}, "run_times": {"relaxation_and_ground_state": ["The learned potential PET-MAD, first guess at the structure, which DFT may not use (12 atoms): 13 s on 4 vCPUs (AMD EPYC).", "r²SCAN single point, 2 runs (12 atoms): 26 s (135 k-points, light settings) and 30 s (36 k-points, spin-polarised) on 4 vCPUs (Intel Xeon).", "r²SCAN single point, 3 runs (12 atoms): from 11 s (135 k-points, spin-polarised, light settings) to 22 s (336 k-points) on 16 vCPUs (AMD EPYC), summing to 47 s.", "r²SCAN relaxation (12 atoms, 135 k-points, 5 steps): 16 s on 16 vCPUs (AMD EPYC).", "r²SCAN single point with band energies, 2 runs (12 atoms, 160 k-points): 12 s (bands at 24 k-points) and 30 s (bands at 243 k-points) on 16 vCPUs (AMD EPYC).", "r²SCAN single point with density of states (12 atoms, 80 k-points, 640-point k-mesh for the density of states): 24 s on 16 vCPUs (AMD EPYC).", "r²SCAN+SOC single point with density of states (12 atoms, 80 k-points, 640-point k-mesh for the density of states): 64 s on 16 vCPUs (AMD EPYC).", "r²SCAN+SOC single point with band energies (12 atoms, 80 k-points, bands at 11 k-points): 24 s on 16 vCPUs (AMD EPYC).", "Together these used 62 vCPU-minutes."]}}